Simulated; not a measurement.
{"formula": "K6HgSe4", "space_group": "P6_3mc", "property": "refractive index and optical absorption", "method": {"name": "r²SCAN+rVV10 by independent particles, moved to HSE06's gap, without excitons, local fields, phonons or spin–orbit coupling", "program": "dft", "known_error": "In our tests on 54 crystals with direct gaps over 1.2 eV, it missed the refractive index measured below the gap by 3% on average, while Abbe numbers were about a quarter too high, and absorption near the edge was often only half the measured."}, "notes": ["If p, d or f levels of Hg form a band edge, spin–orbit coupling mixes them, which can shrink the spread between polarisations.", "The onsets share the error of HSE06's gap. In our tests on 150 semiconductors to which it gave 1 to 4 eV, HSE06 missed the measured gap by 0.3 eV on average, and was up to about 1 eV too narrow in ionic ones.", "The remaining notes are on the crystal's structure and ground state.", "The gap in r²SCAN+rVV10 is typically 20 to 30% too narrow, by our tests."], "caution": "Some of these results are doubtful; see the notes after them.", "structure": {"cell": {"a": 10.352, "c": 7.795}, "sites": [["K", "6c", 0.1495, 0.8505, 0], ["K", "6c", 0.4754, 0.5246, 0.3227], ["Hg", "2b", "1/3", "2/3", 0.6974], ["Se", "2b", "1/3", "2/3", 0.0481], ["Se", "6c", 0.1893, 0.8107, 0.5937]], "relaxed_in": "r²SCAN+rVV10", "starting_structure": "a calculated one from the Materials Project"}, "values": {"refractive_index_at_long_wavelengths": 2.04, "electronic_permittivity": 4.15, "refractive_index_at_589_nm": 2.23, "refractive_index_at_589_nm_by_polarisation": {"across c": 2.22, "along c": 2.24}, "birefringence_at_long_wavelengths": 0.012, "birefringence_at_589_nm": 0.013, "abbe_number": null, "onset_of_direct_absorption_at_1_per_μm_eV": 2.33, "onset_above_band_gap_eV": 0.08, "onset_of_direct_absorption_at_10_per_μm_eV": 3.07, "direct_absorption_at_589_nm_per_μm": 0, "efficiency_of_an_ideal_solar_cell_0.5_μm_thick_by_direct_absorption_percent": 15.5}, "ground_state": {"method": "r²SCAN+rVV10", "program": "dft", "energy_above_hull_meV_per_atom": 0, "magnetic_order": "none"}, "notes_on_the_results": {"notes": ["Every transition is moved up by 0.55 eV, which makes the least direct gap 2.25 eV, as in HSE06. That is also its band gap.", "The transition across r²SCAN+rVV10's least direct gap, at Γ, is allowed: its Kane energy 2|p|²/m is 1.23 eV, as a mean over polarisations (0.00 across c and 3.7 along c).", "Some polarisation reaches 1 per μm at 2.26 eV, and at 2.43 eV all of them do, a spread of 0.17 eV. By axis, it is first reached at 2.43 eV across c and 2.26 eV along c.", "Up to 9 eV, the mean ε₂, smoothed by 0.1 eV, has peaks of 4.2 at 3.7 eV, 3.3 at 4.9 eV and 6.7 at 5.9 eV.", "The mean index rises by 0.2181 from 656 to 486 nm, for an Abbe number of 5.6, which doesn't count, since the crystal absorbs at or near those wavelengths.", "Sunlight (AM1.5G) offers 9.7 mA/cm² above the band gap of 2.25 eV, of which a film 500 nm thick on a mirror, with no reflection at its front, absorbs 8.6. With only the radiative loss of a perfect absorber with that gap, a film's efficiency would be 15.5%.", "Spin–orbit coupling, which is left out, narrows the least direct gap by 0.08 eV, and may move the onsets by as much."]}, "run_times": {"this_property": ["HSE06 single point with band energies (22 atoms, 3×3×3 k-mesh, bands at 4 k-points): 59 s on 32 vCPUs (AMD EPYC).", "r²SCAN+rVV10 single point with independent-particle optics (22 atoms, 36 k-points, 263 bands, k·p interpolation between the k-points): 3.1 min on 4 vCPUs (AMD EPYC).", "r²SCAN+rVV10 single point with independent-particle optics (22 atoms, 36 k-points, 1 k-point for the optics, 43 empty bands): 92 s on 4 vCPUs (AMD EPYC).", "Together these used 50 vCPU-minutes."]}}